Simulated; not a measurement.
{"formula": "GeSe2", "space_group": "Fdd2", "property": "point defect", "of": {"defect": "Ga on Ge's site", "site": ["Ge", "8a", 0, 0, 0]}, "method": {"name": "HSE06 supercell at one k-point, with the atoms held where r²SCAN+rVV10 left them after a search in PBEsol, and corrected for its size", "program": "VASP 6.6.1, with our DFT code for the band gap and the permittivities, and pydefect 0.10.1 for the correction", "known_error": "Only two deep acceptors' levels were checked, which were 0.06 and 0.13 eV deeper than measured; it binds localised holes less deeply than our study in r²SCAN, by up to 2 eV in the widest gaps."}, "notes": ["Charges from +3 to −1 were calculated, in a supercell of 54 atoms whose images lie 12.4 Å apart. There, at one mean-value k-point, away from Γ, VASP relaxed 15 defect structures with PBEsol, and then, with r²SCAN+rVV10, the best at each charge that the defect held. A relaxation stops, often at its first step in the second functional, once it is predicted to gain under 4 meV more in the first or 8 meV in the second, and that gain is counted. One that runs out of steps may have up to 50 meV left. The size correction (after Kumagai and Oba) uses a static permittivity of 6.5 to 9.6 by axis. Of two sites it is on the one that is lowest at a charge of −1, by 0.03 eV in PBEsol. Its other charges were started only there, and on another site its levels may differ.", "Only the nearest neighbours are listed, so longer bonds may be left out.", "The remaining notes are on the crystal's structure and ground state.", "The gap in r²SCAN+rVV10 is typically 20 to 30% too narrow, by our tests."], "caution": "Some of these results are doubtful; see the notes after them.", "values": {"host_band_gap_eV": 2.48, "stable_charges": [0, -1], "further_charges_may_be_stable": true, "transition_levels": [{"charges": "0/-1", "above_valence_band_eV": 0.56, "below_conduction_band_eV": 1.93}]}, "structure": {"cell": {"a": 12.382, "b": 23.671, "c": 7.163}, "sites": [["Ge", "8a", 0, 0, 0], ["Ge", "16b", 0.1235, 0.1383, -0.0163], ["Se", "16b", 0.0484, 0.0746, 0.2051], ["Se", "16b", 0.0579, 0.1288, 0.6748], ["Se", "16b", 0.0866, 0.2306, 0.0891]], "relaxed_in": "r²SCAN+rVV10", "starting_structure": "a calculated one from the Materials Project"}, "ground_state": {"method": "r²SCAN+rVV10", "program": "our DFT code", "energy_above_hull_meV_per_atom": 11, "magnetic_order": "none"}, "notes_on_the_results": {"notes": ["VASP then ran HSE06 on three of the defect's structures and on the perfect cell, with the atoms held. Those are the states that were stable in r²SCAN or might become so, and the hybrid hasn't tested any other charge. The valence-band top is the perfect cell's highest level, moved by r²SCAN's step from its k-point to the true top, and the gap of 2.5 eV is HSE06's by our DFT code.", "As the Fermi level rises through the gap, the defect's charge goes from 0 to −1. (0/−1) lies 0.56 eV above the valence-band top and 1.93 eV below the conduction-band bottom. No positive state was found to be stable in the gap (but no starting structure put a second hole into the first one's distortion).", "Counting from the valence-band top, the study from r²SCAN+rVV10's energies, in the same gap, has (0/−1) at 0.77 eV. That study's energy at a charge of 0 isn't plain r²SCAN's, whose self-interaction tends to spread a carrier. The trapped hole's energy is taken from its orbital, as calculated in the same structure without that carrier.", "At a charge of −1, it has 4 Se at 2.41 Å, where Ge had 4 Se at 2.37 Å. At a charge of 0, with one unpaired electron and 57% of the atoms' spin on one Se, it has 4 Se at 2.37 to 2.49 Å, where Ge had 4 Se at 2.37 Å.", "With self-interaction taken out, the study in r²SCAN traps a hole 0.77 eV from the valence-band top, at a charge of 0. Methods can differ by half an eV or more on such a carrier, even on one structure.", "HSE06 often makes so wide a gap too narrow, by a few tenths of an eV or, in the widest, by over 2 eV, so levels may lie further from one edge or both than is given, and one just inside the true gap may be missed.", "The remaining notes are on the crystal's structure and ground state.", "The crystal lies 11 meV per atom above another structure of this formula, one from the Materials Project in space group I-42d."]}, "run_times": {"this_property": ["Our DFT code, r²SCAN single point, 2 runs (18 atoms): 23 s (21 k-points) and 60 s (81 k-points) on 4 vCPUs (Intel Xeon 6975P-C).", "Our DFT code, r²SCAN single point with band energies, 5 runs (18 atoms): from 23 s (21 k-points, bands at 10 k-points) to 1.7 min (63 k-points, bands at 4 k-points) on 4 vCPUs, summing to 4.9 min.", "Our DFT code, HSE06 single point with band energies (18 atoms, 21 k-points, bands at 3 k-points): 3.7 min on 16 vCPUs (AMD EPYC).", "Our DFT code, r²SCAN DFPT Γ-point phonons, permittivity and Born charges with their ground state (18 atoms, 32 k-points, further k-points of its own for the field's response): 9.2 min on 4 vCPUs (AMD EPYC).", "pydefect, finite-size charge corrections, 23 runs: 1 to 3 s each on 4 vCPUs, summing to 49 s.", "Its runs, timed or not, include those on the perfect crystal, and the semilocal search for the defect's structures."]}}